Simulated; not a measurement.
{"formula": "InAlO3", "space_group": "R-3", "property": "orbital make-up of the electronic states", "method": {"name": "r²SCAN, with Löwdin's projections of the states", "program": "our DFT code", "known_error": "In our tests on 61 crystals, our DFT code and VASP agreed within 0.05 eV on a centre and 1 point on a share nine times in ten, but another choice of orbitals often changes a share by 10 to 60% of itself, and typically moves a centre by 0.1 eV, or by 0.3 for an early metal's d and 0.7 for a metal's p."}, "notes": ["Our DFT code projects the states on free atoms' orbitals, made orthogonal by Löwdin's method, and our own script averages over energy, so counts and shares are approximate.", "A shell's centre is the mean energy of the middle 80% of its filled states, over all its element's atoms, and its marks are the means around their 10% and 90% points. Its count includes its share of the bonds, so a formally empty shell has one too.", "What a shell has below the lowest energy that is counted, as in the 2s bands of N, O and F, is left out, so its count can be short.", "Energies are from the valence-band top, and states are counted down to −12 eV, or −17 for In 5s. A shell may have gaps between its marks, so its centre is a mean and needn't be a level. Weight in a distant band can pull a mark far out, and the centre too.", "The shares of the highest filled and the lowest empty state are means over any states that are degenerate with them. Those within 0.3 eV can differ, since a flatter band nearby can outweigh that state.", "These states are calculated without spin–orbit coupling, which would split In 5p.", "The remaining notes are on the crystal's structure and ground state.", "The gap in r²SCAN is typically 20 to 30% too narrow, by our tests."], "caution": "Some of these results are doubtful; see the notes after them.", "values": {"filled_shells": {"In 5s": {"electrons_per_atom": 0.5, "centre_eV": -4.7, "lower_mark_eV": -5.8, "upper_mark_eV": -1.9}, "In 5p": {"electrons_per_atom": 0.7, "centre_eV": -3.1, "lower_mark_eV": -5.2, "upper_mark_eV": -1.0}, "Al 3p": {"electrons_per_atom": 0.7, "centre_eV": -3.17, "lower_mark_eV": -4.9, "upper_mark_eV": -1.3}, "O 2p": {"electrons_per_atom": 5.0, "centre_eV": -2.08, "lower_mark_eV": -4.9, "upper_mark_eV": -0.4}}, "shares_within_0.3_eV_of_the_valence_band_top_percent": {"O 2p": 96, "the rest": 3}, "shares_within_0.3_eV_of_the_conduction_band_bottom_percent": {"In 5s": 43, "O 2p": 14, "In 5p": 2, "Al 3p": 1, "the rest": 40}, "shares_of_the_highest_filled_state_percent": {"O 2p": 97, "the rest": 3}, "shares_of_the_lowest_empty_state_percent": {"In 5s": 47, "O 2p": 10, "the rest": 43}}, "structure": {"cell": {"a": 5.095, "c": 14.016}, "sites": [["In", "6c", 0, 0, 0.1362], ["Al", "6c", 0, 0, 0.3457], ["O", "18f", 0.0175, 0.3839, 0.9243]], "relaxed_in": "r²SCAN", "starting_structure": "a calculated one from the Open Quantum Materials Database"}, "ground_state": {"method": "r²SCAN", "program": "our DFT code", "energy_above_hull_meV_per_atom": 60, "magnetic_order": "none"}, "notes_on_the_results": {"notes": ["The rest of the states lies in shells that aren't named, such as most elements' outer s, or in no orbital, as between the atoms. At the conduction-band bottom it is so large that the named shells are a poor description.", "The remaining notes are on the crystal's structure and ground state.", "Another structure of this formula, one from the Materials Project in space group P6_3/mmc, lies 28 meV per atom below the crystal."]}, "run_times": {"this_property": ["Our DFT code, r²SCAN single point with density of states (10 atoms, 6×6×6 k-mesh, 13×13×13 k-mesh for the density of states): 10 s on 16 vCPUs (AMD EPYC)."]}}